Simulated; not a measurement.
{"formula": "Bi3InS6", "space_group": "Cmc2_1", "property": "surface energy and band edges", "of": {"face": "(1 3 0)", "termination": "S, with BiS at 0.41 Å beneath it as cut"}, "method": {"name": "r²SCAN+rVV10 on a slab, with HSE06 for the band edges that are marked so", "program": "dft", "known_error": "In our tests on ten faces, ionisation energies were on average 0.4 eV off in HSE06 and 0.8 in r²SCAN, and up to 1.1 and 1.7 too low (MgO), and seven faces' affinities 0.3 and 0.4 eV off on average, and up to 0.9 and 1.2; the surface energy is untested."}, "notes": ["The cut parts a slightly buckled plane of atoms, and a face that ends in the whole plane can have very different values.", "The slab is bare and stoichiometric. A learned potential (PET-OMat) chose its cut and starting positions, from which r²SCAN+rVV10 relaxed it, with its middle held. A reconstruction may have been missed.", "The remaining notes are on the crystal's structure and ground state.", "Without spin–orbit coupling, the gap in r²SCAN+rVV10 of a compound of Pb, Bi or Po can be far wider than the real one, as it is in PbTe and Bi₂Te₃.", "With spin–orbit coupling a gap in r²SCAN+rVV10 is usually too narrow, so it needn't be nearer the real one than the gap without."], "structure": {"cell": {"a": 11.064, "b": 13.673, "c": 6.662}, "sites": [["Bi", "4a", 0, 0.0997, 0], ["Bi", "8b", 0.1879, 0.3968, 0.0693], ["In", "4a", 0, 0.3024, 0.6058], ["S", "4a", 0, 0.2775, 0.2459], ["S", "4a", 0, 0.4632, 0.7747], ["S", "8b", 0.1617, 0.03, 0.2828], ["S", "8b", 0.1707, 0.2299, 0.7981]], "relaxed_in": "r²SCAN+rVV10", "starting_structure": "a calculated one from the Alexandria database", "slab": {"atoms": 100, "thickness_A": 21.1, "surface_cell": {"a": 6.66, "b": 17.95, "gamma": 90.0}}}, "values": {"surface_energy_J_per_m2": 0.45, "ionisation_energy_eV": 5.88, "electron_affinity_eV": 4.15, "ionisation_energy_hse06_eV": 6.11, "electron_affinity_hse06_eV": 3.98, "gap_at_face_eV": 1.73, "tensile_surface_stress_averaged_over_directions_N_per_m": 0.1, "outer_atoms_move_out_from_slab_middle_A": {"S": 0.14}}, "ground_state": {"method": "r²SCAN+rVV10", "program": "dft", "energy_above_hull_meV_per_atom": 61, "magnetic_order": "none"}, "notes_on_the_results": {"notes": ["The cut breaks 10.0 Bi–S (2.72 to 2.93 Å) bonds per nm², besides 3.3 Bi–S (3.14 Å) contacts, for the two new faces together.", "The values leave out spin–orbit coupling, which takes the crystal's gap from 1.73 to 1.17 eV, and can move both band edges."]}, "run_times": {"this_property": ["The learned potential PET-OMat, first guess at the structure, which DFT may not use (20 atoms): 7 s on 4 vCPUs (AMD EPYC).", "The learned potential PET-OMat, screening and relaxations of candidate slabs, 3 runs (at most 128 atoms): from 96 s (1 face) to 7.2 min (13 faces) on 16 vCPUs, summing to 10 min.", "r²SCAN+rVV10 relaxation in a fixed cell, 10 runs (cell with vacuum): from 24 s (40 atoms, 6 k-points, 5 steps) to 2.5 min (100 atoms, 3 k-points, 12 steps) on 16 vCPUs, summing to 9.4 min.", "r²SCAN+rVV10 single point, 13 runs (cell with vacuum): from 9 s (40 atoms, 4 k-points) to 91 s (100 atoms, 8 k-points) on 16 vCPUs, summing to 8.0 min.", "r²SCAN+rVV10 single point, 4 runs: from 20 s (20 atoms, 36 k-points) to 37 s (20 atoms, 48 k-points) on 4 vCPUs, summing to 1.9 min.", "r²SCAN+rVV10 single point with band energies, 5 runs (cell with vacuum): from 68 s (60 atoms, 8 k-points, bands at 14 k-points) to 3.5 min (100 atoms, 8 k-points, bands at 14 k-points) on 16 vCPUs, summing to 11 min.", "r²SCAN+rVV10 single point with band energies (20 atoms, 16 k-points, bands at 1 k-point): 14 s on 4 vCPUs (AMD EPYC).", "HSE06 single point with band energies (20 atoms, 16 k-points, bands at 5 k-points): 67 s on 16 vCPUs (AMD EPYC).", "HSE06 single point, 4 runs (cell with vacuum): from 53 s (40 atoms, 4 k-points) to 81 s (60 atoms, 2 k-points) on 16 vCPUs (AMD EPYC), summing to 4.4 min.", "Together these used 12 vCPU-hours.", "These runs were for 5 cuts of its faces together."]}}